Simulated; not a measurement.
{"material": "Mg2Ga", "space_group": "P-62c (190)", "method": "Plane-wave PAW DFT in our DFT code, on a perfect, fully ordered crystal, which may really be disordered, or stable only at another pressure or temperature. The main method, r²SCAN, relaxed it at 0 K within its space group, and searched its primitive cell for a lower electronic or magnetic state. Its Fermi surface is in r²SCAN, PBEsol, LAK (the meta-GGA of Lebeda, Aschebrock and Kümmel), HSE06 and r²SCAN with spin–orbit coupling, all from that structure and any moments, with no further search. Spin–orbit coupling is left out unless it's named. The interpolated bands were cut into sheets at a row of energies, for a thermal mean at 295 K, and Chambers's formula was summed over the electrons' semiclassical orbits on them, without magnetic breakdown. Except in any section on phonons, the scattering isn't calculated. Every state is assumed to have either the same mean free path λ or the same relaxation time, whose size then cancels from the weak-field Hall coefficient. In r²SCAN, PBEsol, LAK, HSE06 and r²SCAN with spin–orbit coupling the sheets are the program's coarser ones, since the run with the usual ones failed. The Hall tensors for assumed scattering in r²SCAN, PBEsol, LAK, HSE06 and r²SCAN with spin–orbit coupling, at 295 K, and any bands' parts of them, come instead from further runs, in which our own code summed the weak-field limit of Chambers's formula over the sheets' triangles, with no orbits. Those sheets were cut at the usual accuracy, though in LAK and HSE06 without the program's optional refinement.", "definitions": "The Hall tensor R is that of E = (R B) × J, and is negative for electrons. Its mean is a third of its trace. The Hall density is 1/|eR|, from that mean, and counts the carriers only for a single round pocket. ρλ is the resistivity times an equal path, and its mean is that of the mean conductivity. The Hall mobility is the size of the mean R over the mean resistivity, so in an anisotropic metal it mixes directions. It's left out where the anisotropy is extreme, or puts it above the mobility for every choice of axes. The ballistic conductance is per area of the named plane. x lies along a, y in the plane of a and b, and z at right angles to both.", "tests": "Our tests, as shares of a Hall tensor's largest component (or of 0.5e-10 m³/C, if that is more), for assumed scattering: in the main method, finer meshes and sheets moved about 4,000 metals' tensors at 0 K by a median 0.3%, about one in 100 by over 10%, and the worst by 56%. Our own sum over the triangles stands in for the orbits where the usual sheets failed, where ρλ differs over tenfold between directions, or where the tensors at 0 and 295 K lie very far apart. In PBEsol, VASP with BoltzTraP2 repeated 131 cells of up to 8 atoms within a median 2.5% for equal paths and 5% for equal times, though a tenth were over about 20% off, and the worst 73%. The finer settings moved the mean transverse magnetoresistance at 100 T nm by a median 0.3% of itself and up to 20%, where it's over 0.001%. HSE06's k-mesh is twice as coarse as the others', and neither it nor the phonons' meshes were tested.", "lab_check": "Our Hall coefficients missed their lab check, which was fixed beforehand for equal paths. In 15 nonmagnetic compounds at room temperature, two of them silicides and none an aluminide, the main method's differed from the measured ones by a median 59%, with one sign wrong, and 5 of 14 elements' signs were wrong too. For equal times the compounds' differed by 57%, with no sign wrong. With the phonons' own scattering they differed by 39%, with no sign wrong, in the 14 that gave a value. Most of the measurements are of films or were read off figures, and three doubtful ones were left out. Other studies of three of our worst misses, which we looked for only afterwards, differ from those used by up to tenfold and lie nearer to ours, so these figures may overstate our errors up to twofold.", "series": ["The Ga–Mg system: Hall coefficients"], "doubts": ["Some of these results are doubtful; see the notes after them."], "with_the_phonons'_scattering": "Its phonons weren't calculated, so its stability is unchecked too.", "Hall_coefficient_at_295_K_for_assumed_scattering_1e-10_m3_C": {"r²SCAN": {"equal_mean_free_paths": {"field along a": 0.186, "field along c": 2.59, "mean": 0.987}, "equal_relaxation_times": {"field along a": 1.75, "field along c": 4.58, "mean": 2.7}}, "PBEsol": {"equal_mean_free_paths": {"field along a": 1.3, "field along c": 0.097, "mean": 0.901}, "equal_relaxation_times": {"field along a": 1.41, "field along c": 1.79, "mean": 1.53}}, "LAK": {"equal_mean_free_paths": {"field along a": 0.613, "field along c": 3.15, "mean": 1.46}, "equal_relaxation_times": {"field along a": 1.8, "field along c": 4.72, "mean": 2.77}}, "HSE06": {"equal_mean_free_paths": {"field along a": -0.125, "field along c": 2.31, "mean": 0.687}, "equal_relaxation_times": {"field along a": 2.15, "field along c": 5.83, "mean": 3.37}}, "r²SCAN with spin–orbit coupling": {"equal_mean_free_paths": {"field along a": 0.097, "field along c": 2.46, "mean": 0.884}, "equal_relaxation_times": {"field along a": 1.55, "field along c": 4.16, "mean": 2.42}}}, "its_mean_for_equal_paths": {"sign": "All 5 methods with a value have it positive, though they share that assumption.", "range_across_methods_1e-10_m3_C": 0.773, "as_percent_of_their_mean_size": 79.0}, "from_that_mean": {"r²SCAN": {"sign": "as of holes", "Hall_density_1e22_per_cm3": 6.32, "Hall_density_per_atom": 1.25, "Hall_mobility_for_each_nm_of_path_cm2_V_s": 0.482}, "PBEsol": {"sign": "as of holes", "Hall_density_1e22_per_cm3": 6.93, "Hall_density_per_atom": 1.36, "Hall_mobility_for_each_nm_of_path_cm2_V_s": 0.522}, "LAK": {"sign": "as of holes", "Hall_density_1e22_per_cm3": 4.27, "Hall_density_per_atom": 0.841, "Hall_mobility_for_each_nm_of_path_cm2_V_s": 0.741}, "HSE06": {"sign": "as of holes", "Hall_density_1e22_per_cm3": 9.08, "Hall_density_per_atom": 1.79, "Hall_mobility_for_each_nm_of_path_cm2_V_s": 0.311}, "r²SCAN with spin–orbit coupling": {"sign": "as of holes", "Hall_density_1e22_per_cm3": 7.06, "Hall_density_per_atom": 1.39, "Hall_mobility_for_each_nm_of_path_cm2_V_s": 0.429}}, "by_band_in_r²SCAN_for_equal_paths": {"about": "The bands near the Fermi level, upwards in energy, but for those with next to no part. Two that a screw axis sticks together on a face of the zone count as one.", "bands": [{"percent_of_the_conductivity": 0.4, "part_of_the_mean_Hall_coefficient_1e-10_m3_C": 0.251}, {"percent_of_the_conductivity": 1.5, "part_of_the_mean_Hall_coefficient_1e-10_m3_C": 0.868}, {"percent_of_the_conductivity": 5.1, "part_of_the_mean_Hall_coefficient_1e-10_m3_C": 1.27}, {"percent_of_the_conductivity": 7.1, "part_of_the_mean_Hall_coefficient_1e-10_m3_C": 1.34}, {"percent_of_the_conductivity": 40.2, "part_of_the_mean_Hall_coefficient_1e-10_m3_C": 5.94}, {"percent_of_the_conductivity": 35.8, "part_of_the_mean_Hall_coefficient_1e-10_m3_C": -5.99}, {"percent_of_the_conductivity": 6.6, "part_of_the_mean_Hall_coefficient_1e-10_m3_C": -1.61}, {"percent_of_the_conductivity": 3.2, "part_of_the_mean_Hall_coefficient_1e-10_m3_C": -1.09}]}, "magnetoresistance": {"about": "The rise of the resistivity in a field, in % and to no finer than 0.001, for equal paths. It depends only on the field times the path. A mean is over fields and currents along x, y and z. These values have no lab check.", "transverse_mean": {"r²SCAN": {"100 T nm": 5.7, "1000 T nm": 110.0}, "PBEsol": {"100 T nm": 6.1, "1000 T nm": 120.0}, "LAK": {"100 T nm": 5.6, "1000 T nm": 110.0}, "HSE06": {"100 T nm": 6.0, "1000 T nm": 110.0}, "r²SCAN with spin–orbit coupling": {"100 T nm": 5.6, "1000 T nm": 110.0}}, "longitudinal_mean": {"r²SCAN": {"100 T nm": 2.2, "1000 T nm": 28.0}, "PBEsol": {"100 T nm": 2.5, "1000 T nm": 31.0}, "LAK": {"100 T nm": 2.2, "1000 T nm": 28.0}, "HSE06": {"100 T nm": 2.4, "1000 T nm": 27.0}, "r²SCAN with spin–orbit coupling": {"100 T nm": 2.2, "1000 T nm": 28.0}}, "in_r²SCAN_at_100_T_nm": {"field along x": {"current along x": 2.8, "current along y": 5.8, "current along z": 7.0}, "field along y": {"current along x": 5.9, "current along y": 2.7, "current along z": 7.1}, "field along z": {"current along x": 4.0, "current along y": 4.0, "current along z": 1.1}}}, "Fermi_surface": {"r²SCAN": {"rho_lambda_1e-16_ohm_m2": {"along a": 25.3, "along c": 14.8, "mean": 20.5}, "mean_speed_1e5_m_s": 7.19, "ballistic_conductance_1e15_S_m2": {"(0001)": 0.432, "(10-10)": 0.304, "(11-20)": 0.303, "(10-11)": 0.395}}, "PBEsol": {"rho_lambda_1e-16_ohm_m2": {"along a": 20.3, "along c": 13.2, "mean": 17.2}, "mean_speed_1e5_m_s": 7.14, "ballistic_conductance_1e15_S_m2": {"(0001)": 0.492, "(10-10)": 0.376, "(11-20)": 0.373, "(10-11)": 0.465}}, "LAK": {"rho_lambda_1e-16_ohm_m2": {"along a": 23.5, "along c": 14.9, "mean": 19.7}, "mean_speed_1e5_m_s": 7.36, "ballistic_conductance_1e15_S_m2": {"(0001)": 0.437, "(10-10)": 0.326, "(11-20)": 0.324, "(10-11)": 0.407}}, "HSE06": {"rho_lambda_1e-16_ohm_m2": {"along a": 27.6, "along c": 15.9, "mean": 22.1}, "mean_speed_1e5_m_s": 7.81, "ballistic_conductance_1e15_S_m2": {"(0001)": 0.402, "(10-10)": 0.279, "(11-20)": 0.279, "(10-11)": 0.366}}, "r²SCAN with spin–orbit coupling": {"rho_lambda_1e-16_ohm_m2": {"along a": 25.4, "along c": 14.9, "mean": 20.6}, "mean_speed_1e5_m_s": 7.16, "ballistic_conductance_1e15_S_m2": {"(0001)": 0.429, "(10-10)": 0.304, "(11-20)": 0.302, "(10-11)": 0.393}}}, "at_0_K": {"Hall_coefficient_1e-10_m3_C": {"r²SCAN": {"equal_mean_free_paths": {"field along a": -0.336, "field along c": 3.18, "mean": 0.836}, "equal_relaxation_times": {"field along a": 1.39, "field along c": 4.7, "mean": 2.49}}}, "largest_change_of_a_component_with_finer_meshes_and_sheets_in_r²SCAN": {"equal_mean_free_paths": {"1e-10_m3_C": 0.034, "percent_of_the_largest_component": 1.1}, "equal_relaxation_times": {"1e-10_m3_C": 0.028, "percent_of_the_largest_component": 0.6}}}, "copper_calculated_likewise": {"Hall_coefficient_at_295_K_1e-10_m3_C": {"with_the_phonons'_scattering": {"r²SCAN": -0.399, "PBEsol": -0.389, "RPBE": -0.477}, "equal_mean_free_paths": {"r²SCAN": -0.357, "PBEsol": -0.358, "LAK": -0.35, "HSE06": -0.375}, "equal_relaxation_times": {"r²SCAN": -0.452, "PBEsol": -0.453, "LAK": -0.444, "HSE06": -0.472}}, "transverse_magnetoresistance_at_100_T_nm_percent": {"r²SCAN": 0.027, "PBEsol": 0.027, "LAK": 0.027, "HSE06": 0.028}}, "structure_in_r²SCAN": {"conventional_cell": {"lengths_A": [7.7153, 7.7153, 6.8748], "angles_deg": [90.0, 90.0, 120.0]}, "primitive_vectors_A": [[7.7153, 0.0, 0.0], [-3.8577, 6.6817, 0.0], [0.0, 0.0, 6.8748]], "fractional_sites": [["Mg", 0.277, 0.0, 0.0], ["Mg", 0.0, 0.277, 0.0], ["Mg", 0.723, 0.723, 0.0], ["Mg", 0.277, 0.0, 0.5], ["Mg", 0.0, 0.277, 0.5], ["Mg", 0.723, 0.723, 0.5], ["Mg", 0.0224, 0.627, 0.25], ["Mg", 0.373, 0.3955, 0.25], ["Mg", 0.6045, 0.9776, 0.25], ["Mg", 0.627, 0.0224, 0.75], ["Mg", 0.3955, 0.373, 0.75], ["Mg", 0.9776, 0.6045, 0.75], ["Ga", 0.0, 0.0, 0.25], ["Ga", 0.0, 0.0, 0.75], ["Ga", 0.3333, 0.6667, 0.5356], ["Ga", 0.3333, 0.6667, 0.9644], ["Ga", 0.6667, 0.3333, 0.4644], ["Ga", 0.6667, 0.3333, 0.0356]]}, "notes_on_the_results": {"doubts": ["In r²SCAN its bands' parts of the mean Hall coefficient for equal paths nearly cancel, so unequal scattering could change even its sign."]}, "run_times": ["r²SCAN relaxation of the crystal, with a search for lower electronic states, in our DFT code (18 atoms): 202 s on 32 vCPUs (Intel Xeon).", "r²SCAN Fermi sheets at 295 K, with their orbits in a magnetic field, in our DFT code, in which at least one calculation stopped for want of memory: 116 s on 16 vCPUs (Intel Xeon).", "r²SCAN Fermi sheets at 295 K, with their orbits in a magnetic field, in our DFT code (18 atoms): 263 s on 16 vCPUs (Intel Xeon).", "r²SCAN Fermi sheets at 0 K, with their orbits in a magnetic field, in our DFT code, 2 runs (18 atoms): 99 to 166 s each on 16 vCPUs (Intel Xeon).", "PBEsol Fermi sheets at 295 K, with their orbits in a magnetic field, in our DFT code, in which at least one calculation stopped for want of memory: 80 s on 16 vCPUs (Intel Xeon).", "PBEsol Fermi sheets at 295 K, with their orbits in a magnetic field, in our DFT code (18 atoms): 160 s on 16 vCPUs (Intel Xeon).", "LAK Fermi sheets at 295 K, with their orbits in a magnetic field, in our DFT code, in which at least one calculation stopped for want of memory: 63 s on 16 vCPUs (AMD EPYC).", "LAK Fermi sheets at 295 K, with their orbits in a magnetic field, in our DFT code (18 atoms): 107 s on 16 vCPUs (Intel Xeon).", "HSE06 Fermi sheets at 295 K, with their orbits in a magnetic field, in our DFT code, in which at least one calculation stopped for want of memory: 227 s on 16 vCPUs (Intel Xeon).", "HSE06 Fermi sheets at 295 K, with their orbits in a magnetic field, in our DFT code (18 atoms): 84 s on 16 vCPUs (AMD EPYC).", "r²SCAN with spin–orbit coupling Fermi sheets at 295 K, with their orbits in a magnetic field, in our DFT code, in which at least one calculation stopped for want of memory: 145 s on 16 vCPUs (AMD EPYC).", "r²SCAN with spin–orbit coupling Fermi sheets at 295 K, with their orbits in a magnetic field, in our DFT code (18 atoms): 147 s on 16 vCPUs (AMD EPYC).", "r²SCAN Fermi sheets at 295 K, for the sum over their triangles, in our DFT code (18 atoms): 720 s on 16 vCPUs (Intel Xeon).", "PBEsol Fermi sheets at 295 K, for the sum over their triangles, in our DFT code, 2 runs (18 atoms): 77 to 509 s each on 16 vCPUs (AMD EPYC, Intel Xeon).", "LAK Fermi sheets at 295 K, for the sum over their triangles, in our DFT code (18 atoms): 187 s on 16 vCPUs (Intel Xeon).", "HSE06 Fermi sheets at 295 K, for the sum over their triangles, in our DFT code (18 atoms): 143 s on 16 vCPUs (AMD EPYC).", "r²SCAN with spin–orbit coupling Fermi sheets at 295 K, for the sum over their triangles, in our DFT code, in which at least one calculation stopped for want of memory, 2 runs: 110 to 140 s each on 16 vCPUs (AMD EPYC, Intel Xeon).", "r²SCAN with spin–orbit coupling Fermi sheets at 295 K, for the sum over their triangles, in our DFT code, 2 runs (18 atoms): 77 to 808 s each on 32 vCPUs (AMD EPYC)."]}